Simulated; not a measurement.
{"formula": "CsZnPdF6", "space_group": "Imma", "property": "magnetic ground state among collinear orders", "method": {"name": "r²SCAN", "program": "dft", "known_error": "On insulators without a U in our tests, it told rightly whether a magnet has a net moment or is an antiferromagnet in 124 of 135, missed measured ordered moments by 0.4 μB on average, and gave an order to 9 of 22 that really have none. Its competing phases and elements may have used any of our builds. Put on one zero, their energies agreed within 0.13 meV per atom in nine of ten, but about one magnetic run in fifty ended in another state."}, "notes": ["The moments are spins alone, and a site's is that within a sphere whose radius is about 0.4 of its atom's shortest bond."], "caution": "Some of these results are doubtful; see the notes after them.", "values": {"magnetic_order": "antiferromagnetic", "kind_of_order_is_decided_in_this_method": true, "net_moment_μB_per_formula_unit": 0.0, "site_moments_μB": {"Pd": [0.54, -0.54]}, "list_of_orders_from_another_structure_or_filling": [{"order": "the ground state's order (spins opposed in all of the Pd–Pd pairs at 3.99 Å, none at 6.29 Å and none at 7.19 Å)", "energy_meV_per_magnetic_atom": -96}, {"order": "spins opposed in all of the Pd–Pd pairs at 3.99 Å, half at 6.29 Å and all at 7.19 Å", "energy_meV_per_magnetic_atom": -96}, {"order": "spins opposed in all of the Pd–Pd pairs at 3.99 Å, all at 6.29 Å and none at 7.19 Å", "energy_meV_per_magnetic_atom": -95}, {"order": "spins opposed in half of the Pd–Pd pairs at 3.99 Å, half at 6.29 Å and none at 7.19 Å", "energy_meV_per_magnetic_atom": -28}, {"order": "parallel spins (0.1 μB on Pd)", "energy_meV_per_magnetic_atom": 0}]}, "structure": {"cell": {"a": 7.207, "b": 7.887, "c": 10.389}, "sites": [["Cs", "4e", 0, 0.25, 0.6139], ["Zn", "4c", 0.25, 0.25, 0.25], ["Pd", "4a", 0, 0, 0], ["F", "4e", 0, 0.25, 0.3174], ["F", "4e", 0, 0.25, 0.9184], ["F", "16j", 0.1987, 0.0586, 0.1214]], "relaxed_in": "r²SCAN", "starting_structure": "a calculated one from the Alexandria database"}, "ground_state": {"method": "r²SCAN", "program": "dft", "energy_above_hull_meV_per_atom": 15}, "notes_on_the_results": {"notes": ["By their coarse meshes of k-points, the list's energies can be several meV off.", "The runs in the list of orders had another structure, spin state or filling of the orbitals than the ground state, so their energies don't measure the coupling of its spins.", "Spins are opposed in all of the Pd–Pd pairs at 3.94 Å. The spins form alternating (010) layers, 3.9 Å apart.", "This is the lowest state found from 11 collinear starts. The list's distances and energies, per Pd, are from rougher runs with fewer k-points, on the structure to which parallel spins first relaxed. With the two compared states relaxed and with the full k-points, this state lies 79 meV per Pd below parallel spins. The list leaves out further states, from −28 up. In the list, the state at 0 is a metal.", "Parallel spins gain 33 meV per Pd when they are relaxed from the opposed order's symmetrised structure, with the net moment held at 2 μB in the primitive cell, instead of the 0.2 that they had reached freely. That shifts atoms by up to 0.26 Å, and the gain includes any tilts or other moves that come with it. The comparison of the orders is with that state.", "Without a U, the gap in r²SCAN of a compound with moments on an open d shell can be several times too narrow."]}}